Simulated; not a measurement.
{"series": "Knocking Mo, kicked with one shared ligand, off a monolayer of MoS₂, along the normal, after a modification (4 in the cell, or 2.9 per nm²)", "what_changes": "the modifier, and with it the site", "about": "These values are gathered from the members' own records, and the series may have further members that aren't given here. A pair of members is compared in the methods that have both. The methods disagree on it if two put it in opposite orders, each by more than any stated margin, and it's otherwise too close to tell if one is within that margin. Signs are counted likewise. A percentage is null where the mean size is within the margin. Agreement between methods doesn't show that they're right.", "quantities": [{"quantity": "the least kick that takes it off, in eV", "methods_and_checks": ["Molecular dynamics in r²SCAN in VASP, on few k-points, with each threshold found to within 3%. Where surfaces are compared, each has one site, chosen for its few bonds to the host, and beside a foreign atom if any is. It needn't be the easiest site. A group's atoms all get the same velocity, and the threshold for a recoil of just one of them could be quite different. A sample was searched again in other functionals. Three thresholds in r²SCAN were checked against electron-beam damage. A threshold's largest part is the energy to free an atom, which was checked by 24 elements' cohesive energies, without zero-point or spin–orbit terms. In r²SCAN those are a mean of 0.36 eV (6%) off, and the differences between elements 0.51 eV (25%), of which 94% have the right sign. The three thresholds meet the marks that were set beforehand, and those differences miss theirs, of 20%. Neither check has a surface of this sort, so it's unchecked."], "members": [{"member": "S replaced by Cl: MoCl from atom 17, with 7 bonds to Cl, Mo and S", "note": "MoClS leaves. It probably has to squeeze past another atom.", "r²SCAN": 14.4}, {"member": "S replaced by F: MoF from atom 21, with 6 bonds to F, Mo and S", "note": "MoF₂ leaves. It probably has to squeeze past another atom. Its own record lists doubts.", "r²SCAN": 11.0}, {"member": "S replaced by O: MoO from atom 29, with 7 bonds to Mo, O and S", "note": "MoO₂ leaves. It probably has to squeeze past another atom.", "r²SCAN": 18.8}, {"member": "added Cl: MoCl from atom 19, with 6 bonds to Mo and S", "note": "Mo₂Cl₄S₂ leaves. It probably has to squeeze past another atom. Its own record lists doubts.", "r²SCAN": 15.7}, {"member": "added H: MoH from atom 29, with 8 bonds to Mo and S", "note": "Mo leaves. It probably has to squeeze past another atom. Its own record lists doubts.", "r²SCAN": 18.0}]}, {"quantity": "the frozen removal energy, in eV", "methods_and_checks": ["In VASP, on few k-points. The energy to take the kicked atoms far away with every atom frozen, theirs and the slab's, as single points on the r²SCAN structure. The slab and the free atoms are each neutral, and each the lowest that a few starting spins led to. The other methods start from r²SCAN's electronic states, and only rVV10 has long-range dispersion. Nothing relaxes, so it's more than a desorption energy. It can't be measured."], "members": [{"member": "S replaced by Cl: MoCl from atom 17, with 7 bonds to Cl, Mo and S", "r²SCAN": 8.95, "r²SCAN+rVV10": 9.47, "PBEsol": 10.62, "RPBE": 7.87, "HSE06": 8.74}, {"member": "S replaced by F: MoF from atom 21, with 6 bonds to F, Mo and S", "note": "Its own record lists doubts.", "r²SCAN": 8.27, "r²SCAN+rVV10": 8.69, "PBEsol": 9.63, "RPBE": 7.19, "HSE06": 7.78}, {"member": "S replaced by O: MoO from atom 29, with 7 bonds to Mo, O and S", "r²SCAN": 15.39, "r²SCAN+rVV10": 15.82, "PBEsol": 16.63, "RPBE": 13.92, "HSE06": 15.38}, {"member": "added Cl: MoCl from atom 19, with 6 bonds to Mo and S", "note": "Its own record lists doubts.", "r²SCAN": 10.84, "r²SCAN+rVV10": 11.37, "PBEsol": 12.31, "RPBE": 9.6, "HSE06": 10.73}, {"member": "added H: MoH from atom 29, with 8 bonds to Mo and S", "note": "Its own record lists doubts.", "r²SCAN": 11.53, "r²SCAN+rVV10": 11.91, "PBEsol": 13.24, "RPBE": 10.76, "HSE06": 11.44}], "agreement": {"margin": 0.1, "all methods": {"on_each_member's_sign": {"agree": 5, "disagree": 0}, "on_each_pair's_order": {"agree": 10, "disagree": 0}}, "r²SCAN+rVV10 against r²SCAN": {"on_each_member's_sign": {"agree": 5, "disagree": 0}, "on_each_pair's_order": {"agree": 10, "disagree": 0}, "mean_difference": 0.456, "mean_absolute_difference_as_percent_of_the_mean_size": 4.1, "mean_absolute_difference_in_changes_between_members_as_percent_of_their_mean_size": 2.4}, "PBEsol against r²SCAN": {"on_each_member's_sign": {"agree": 5, "disagree": 0}, "on_each_pair's_order": {"agree": 10, "disagree": 0}, "mean_difference": 1.49, "mean_absolute_difference_as_percent_of_the_mean_size": 13.6, "mean_absolute_difference_in_changes_between_members_as_percent_of_their_mean_size": 7.4}, "RPBE against r²SCAN": {"on_each_member's_sign": {"agree": 5, "disagree": 0}, "on_each_pair's_order": {"agree": 10, "disagree": 0}, "mean_difference": -1.13, "mean_absolute_difference_as_percent_of_the_mean_size": 10.3, "mean_absolute_difference_in_changes_between_members_as_percent_of_their_mean_size": 9.3}, "HSE06 against r²SCAN": {"on_each_member's_sign": {"agree": 5, "disagree": 0}, "on_each_pair's_order": {"agree": 10, "disagree": 0}, "mean_difference": -0.182, "mean_absolute_difference_as_percent_of_the_mean_size": 1.7, "mean_absolute_difference_in_changes_between_members_as_percent_of_their_mean_size": 6.4}}}]}